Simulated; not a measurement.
{"material": "amorphous Nb₀.₈Y₀.₂O₂.₃ on GaN", "family": "amorphous insulators on GaN and silicon carbide", "design": {"channel": "GaN", "host": "Nb", "guest": "Y", "share": 0.2, "nitrogen": 0}, "what": "one periodic stack of amorphous Nb₀.₈Y₀.₂O₂.₃ and GaN(0001), with two interfaces", "formula": "Ga120Nb24Y6H18N120O78", "method": "Quenched from the melt with the learned potential PET-MAD, and partly relaxed in r²SCAN with the channel's inner planes held. The barriers use this stack's line-up, HSE06 edges for the channel, and dielectric-dependent PBE0 edges for the vibrating glass. The channel is two mirrored halves, whose backs are capped with hydrogen and face each other across a gap.", "check_against_measurements": {"summary": "Barriers for holes were compared with 18 photoemission values from three groups, mostly of simple oxides on GaN. A change of insulator within one group's values was 0.63 eV off, against 1.03 eV for predicting no change, but among the metal oxides alone it was hardly better than predicting no change. Barriers for electrons failed the same check (1.6 eV off, no better than no change), and oxynitrides, the interface's own dipole and the other properties are unchecked.", "properties": {"barrier for holes": {"bar": "missed, with an error in a change of 0.63 eV, where 0.5 was allowed and predicting no change gives 1.03", "least_change_taken_as_resolved": "0.65 eV"}}, "failed": {"barrier for electrons": "an error in a change of 1.63 eV, against a bar of 0.50 and 1.60 for predicting no change"}}, "known_limit": "Against 12 measured cases on GaN and SiC, ten of this method's conduction edges were within about 0.8 eV, as often high as low. MgO's was about 3 eV too low, and that of an oxide of Al and Ti 1.5 eV too high. So a change in the barrier for electrons between insulators was no better than predicting none.", "caveats": ["By our own rule, a cell is partly crystallised if its cations' strongest Bragg peak is over half a perfect crystal's. Glassy ones have 0.15 to 0.4 of it, and some lie between.", "The hybrid's gaps of these glasses can miss those of real films by about 2 eV either way. Silica's is 9.9 eV against a measured 8.9 (Afanas'ev and Stesmans, 2000), and MgO's barriers on GaN are 2.3 eV for holes and 0.1 for electrons, against a measured 1.2 and 2.8 (Supardan and colleagues, 2019)."], "quench_ps": 13.8, "partly_crystallised": false, "strongest_bragg_peak_of_the_cations": 0.297, "barriers_ev": {"electrons": 0.851, "holes": 1.299}, "r2scan_gap_at_one_k_point_ev": 2.147, "largest_force_left_ev_angstrom": 0.08, "structure_from_learned_potential": {"lattice_angstrom": [[9.567, 5.524, 0.0], [-9.567, 5.524, 0.0], [0.0, 0.0, 47.998]], "sites_fractional": [["Ga", 0.9991, 0.5025, 0.5832], ["Ga", 0.1671, 0.8351, 0.5828], ["Ga", 0.9995, 0.0016, 0.5847], ["Ga", 0.1627, 0.3327, 0.5836], ["Ga", 0.3294, 0.6675, 0.5855], ["Ga", 0.3335, 0.1674, 0.584], ["Ga", 0.4971, 0.4972, 0.5845], ["Ga", 0.6613, 0.8321, 0.5844], ["Ga", 0.4972, 0.9989, 0.5846], ["Ga", 0.6645, 0.3333, 0.5841], ["Ga", 0.8361, 0.6741, 0.5847], ["Ga", 0.8315, 0.1635, 0.5819], ["N", 0.1662, 0.6678, 0.5702], ["N", 0.3337, 0.002, 0.5705], ["N", 0.1667, 0.1678, 0.5712], ["N", 0.3313, 0.5011, 0.572], ["N", 0.495, 0.8322, 0.5708], ["N", 0.4987, 0.3334, 0.5704], ["N", 0.664, 0.665, 0.572], ["N", 0.8305, 0.9947, 0.5705], ["N", 0.6643, 0.1658, 0.5708], ["N", 0.8312, 0.5035, 0.5718], ["N", 0.002, 0.8375, 0.5704], ["N", 0.9974, 0.3349, 0.5704], ["Ga", 0.1674, 0.6671, 0.5301], ["Ga", 0.3338, 0.0004, 0.5303], ["Ga", 0.1668, 0.1664, 0.5305], ["Ga", 0.3333, 0.5007, 0.5309], ["Ga", 0.4991, 0.8332, 0.5305], ["Ga", 0.4997, 0.3333, 0.5302], ["Ga", 0.6663, 0.6664, 0.5309], ["Ga", 0.833, 0.9985, 0.5302], ["Ga", 0.6657, 0.1662, 0.5303], ["Ga", 0.8329, 0.5007, 0.5307], ["Ga", 0.0004, 0.8341, 0.5302], ["Ga", 1.0, 0.3339, 0.53], ["N", 0.0, 0.5, 0.5171], ["N", 0.1667, 0.8333, 0.5171], ["N", 0.0, 0.0, 0.5171], ["N", 0.1667, 0.3333, 0.5171], ["N", 0.3333, 0.6667, 0.5171], ["N", 0.3333, 0.1667, 0.5171], ["N", 0.5, 0.5, 0.5171], ["N", 0.6667, 0.8333, 0.5171], ["N", 0.5, 0.0, 0.5171], ["N", 0.6667, 0.3333, 0.5171], ["N", 0.8333, 0.6667, 0.5171], ["N", 0.8333, 0.1667, 0.5171], ["Ga", 0.0, 0.5, 0.4763], ["Ga", 0.1667, 0.8333, 0.4763], ["Ga", 0.0, 0.0, 0.4763], ["Ga", 0.1667, 0.3333, 0.4763], ["Ga", 0.3333, 0.6667, 0.4763], ["Ga", 0.3333, 0.1667, 0.4763], ["Ga", 0.5, 0.5, 0.4763], ["Ga", 0.6667, 0.8333, 0.4763], ["Ga", 0.5, 0.0, 0.4763], ["Ga", 0.6667, 0.3333, 0.4763], ["Ga", 0.8333, 0.6667, 0.4763], ["Ga", 0.8333, 0.1667, 0.4763], ["N", 0.1667, 0.6667, 0.463], ["N", 0.3333, 1.0, 0.463], ["N", 0.1667, 0.1667, 0.463], ["N", 0.3333, 0.5, 0.463], ["N", 0.5, 0.8333, 0.463], ["N", 0.5, 0.3333, 0.463], ["N", 0.6667, 0.6667, 0.463], ["N", 0.8333, 1.0, 0.463], ["N", 0.6667, 0.1667, 0.463], ["N", 0.8333, 0.5, 0.463], ["N", 0.0, 0.8333, 0.463], ["N", 1.0, 0.3333, 0.463], ["Ga", 0.1667, 0.6667, 0.4222], ["Ga", 0.3333, 1.0, 0.4222], ["Ga", 0.1667, 0.1667, 0.4222], ["Ga", 0.3333, 0.5, 0.4222], ["Ga", 0.5, 0.8333, 0.4222], ["Ga", 0.5, 0.3333, 0.4222], ["Ga", 0.6667, 0.6667, 0.4222], ["Ga", 0.8333, 1.0, 0.4222], ["Ga", 0.6667, 0.1667, 0.4222], ["Ga", 0.8333, 0.5, 0.4222], ["Ga", 0.0, 0.8333, 0.4222], ["Ga", 1.0, 0.3333, 0.4222], ["N", 0.0, 0.5, 0.4089], ["N", 0.1667, 0.8333, 0.4089], ["N", 0.0, 0.0, 0.4089], ["N", 0.1667, 0.3333, 0.4089], ["N", 0.3333, 0.6667, 0.4089], ["N", 0.3333, 0.1667, 0.4089], ["N", 0.5, 0.5, 0.4089], ["N", 0.6667, 0.8333, 0.4089], ["N", 0.5, 0.0, 0.4089], ["N", 0.6667, 0.3333, 0.4089], ["N", 0.8333, 0.6667, 0.4089], ["N", 0.8333, 0.1667, 0.4089], ["Ga", 0.0, 0.5, 0.3681], ["Ga", 0.1667, 0.8333, 0.3681], ["Ga", 0.0, 0.0, 0.3681], ["Ga", 0.1667, 0.3333, 0.3681], ["Ga", 0.3333, 0.6667, 0.3681], ["Ga", 0.3333, 0.1667, 0.3681], ["Ga", 0.5, 0.5, 0.3681], ["Ga", 0.6667, 0.8333, 0.3681], ["Ga", 0.5, 0.0, 0.3681], ["Ga", 0.6667, 0.3333, 0.3681], ["Ga", 0.8333, 0.6667, 0.3681], ["Ga", 0.8333, 0.1667, 0.3681], ["N", 0.1667, 0.6667, 0.3548], ["N", 0.3333, 1.0, 0.3548], ["N", 0.1667, 0.1667, 0.3548], ["N", 0.3333, 0.5, 0.3548], ["N", 0.5, 0.8333, 0.3548], ["N", 0.5, 0.3333, 0.3548], ["N", 0.6667, 0.6667, 0.3548], ["N", 0.8333, 1.0, 0.3548], ["N", 0.6667, 0.1667, 0.3548], ["N", 0.8333, 0.5, 0.3548], ["N", 0.0, 0.8333, 0.3548], ["N", 1.0, 0.3333, 0.3548], ["H", 0.3333, 1.0, 0.3335], ["H", 0.1667, 0.1667, 0.3335], ["H", 0.3333, 0.5, 0.3335], ["H", 0.5, 0.8333, 0.3335], ["H", 0.6667, 0.6667, 0.3335], ["H", 0.6667, 0.1667, 0.3335], ["H", 0.8333, 0.5, 0.3335], ["H", 0.0, 0.8333, 0.3335], ["H", 1.0, 0.3333, 0.3335], ["Ga", 0.0017, 0.5026, 0.0014], ["Ga", 0.1677, 0.8381, 0.9989], ["Ga", 0.0048, 0.0055, 0.0022], ["Ga", 0.1658, 0.3346, 0.0014], ["Ga", 0.3378, 0.6775, 0.0], ["Ga", 0.3331, 0.1714, 0.9983], ["Ga", 0.4987, 0.5033, 0.9999], ["Ga", 0.6779, 0.8336, 0.9971], ["Ga", 0.5028, 0.0077, 0.0016], ["Ga", 0.671, 0.3401, 0.9998], ["Ga", 0.8368, 0.666, 0.9999], ["Ga", 0.8337, 0.166, 0.9986], ["N", 0.1685, 0.6721, 0.0132], ["N", 0.3324, 0.0043, 0.0135], ["N", 0.1713, 0.1721, 0.0147], ["N", 0.333, 0.5073, 0.0131], ["N", 0.512, 0.8408, 0.0122], ["N", 0.501, 0.3364, 0.0124], ["N", 0.6682, 0.6656, 0.0128], ["N", 0.8353, 0.0018, 0.0129], ["N", 0.6716, 0.1732, 0.0131], ["N", 0.8351, 0.5017, 0.0146], ["N", 0.0011, 0.8345, 0.0132], ["N", 0.9979, 0.3325, 0.0131], ["Ga", 0.1671, 0.6679, 0.0539], ["Ga", 0.3325, 0.0007, 0.0539], ["Ga", 0.1681, 0.1675, 0.0546], ["Ga", 0.3334, 0.5012, 0.0539], ["Ga", 0.5026, 0.8344, 0.0534], ["Ga", 0.4999, 0.3333, 0.0534], ["Ga", 0.667, 0.6668, 0.0536], ["Ga", 0.8328, 0.9999, 0.0537], ["Ga", 0.6681, 0.1681, 0.0538], ["Ga", 0.8331, 0.5002, 0.0545], ["Ga", 0.0004, 0.8329, 0.054], ["Ga", 0.9992, 0.3326, 0.0539], ["N", 0.0, 0.5, 0.0674], ["N", 0.1667, 0.8333, 0.0674], ["N", 0.0, 0.0, 0.0674], ["N", 0.1667, 0.3333, 0.0674], ["N", 0.3333, 0.6667, 0.0674], ["N", 0.3333, 0.1667, 0.0674], ["N", 0.5, 0.5, 0.0674], ["N", 0.6667, 0.8333, 0.0674], ["N", 0.5, 0.0, 0.0674], ["N", 0.6667, 0.3333, 0.0674], ["N", 0.8333, 0.6667, 0.0674], ["N", 0.8333, 0.1667, 0.0674], ["Ga", 0.0, 0.5, 0.1082], ["Ga", 0.1667, 0.8333, 0.1082], ["Ga", 0.0, 0.0, 0.1082], ["Ga", 0.1667, 0.3333, 0.1082], ["Ga", 0.3333, 0.6667, 0.1082], ["Ga", 0.3333, 0.1667, 0.1082], ["Ga", 0.5, 0.5, 0.1082], ["Ga", 0.6667, 0.8333, 0.1082], ["Ga", 0.5, 0.0, 0.1082], ["Ga", 0.6667, 0.3333, 0.1082], ["Ga", 0.8333, 0.6667, 0.1082], ["Ga", 0.8333, 0.1667, 0.1082], ["N", 0.1667, 0.6667, 0.1216], ["N", 0.3333, 1.0, 0.1216], ["N", 0.1667, 0.1667, 0.1216], ["N", 0.3333, 0.5, 0.1216], ["N", 0.5, 0.8333, 0.1216], ["N", 0.5, 0.3333, 0.1216], ["N", 0.6667, 0.6667, 0.1216], ["N", 0.8333, 1.0, 0.1216], ["N", 0.6667, 0.1667, 0.1216], ["N", 0.8333, 0.5, 0.1216], ["N", 0.0, 0.8333, 0.1216], ["N", 1.0, 0.3333, 0.1216], ["Ga", 0.1667, 0.6667, 0.1623], ["Ga", 0.3333, 1.0, 0.1623], ["Ga", 0.1667, 0.1667, 0.1623], ["Ga", 0.3333, 0.5, 0.1623], ["Ga", 0.5, 0.8333, 0.1623], ["Ga", 0.5, 0.3333, 0.1623], ["Ga", 0.6667, 0.6667, 0.1623], ["Ga", 0.8333, 1.0, 0.1623], ["Ga", 0.6667, 0.1667, 0.1623], ["Ga", 0.8333, 0.5, 0.1623], ["Ga", 0.0, 0.8333, 0.1623], ["Ga", 1.0, 0.3333, 0.1623], ["N", 0.0, 0.5, 0.1757], ["N", 0.1667, 0.8333, 0.1757], ["N", 0.0, 0.0, 0.1757], ["N", 0.1667, 0.3333, 0.1757], ["N", 0.3333, 0.6667, 0.1757], ["N", 0.3333, 0.1667, 0.1757], ["N", 0.5, 0.5, 0.1757], ["N", 0.6667, 0.8333, 0.1757], ["N", 0.5, 0.0, 0.1757], ["N", 0.6667, 0.3333, 0.1757], ["N", 0.8333, 0.6667, 0.1757], ["N", 0.8333, 0.1667, 0.1757], ["Ga", 0.0, 0.5, 0.2164], ["Ga", 0.1667, 0.8333, 0.2164], ["Ga", 0.0, 0.0, 0.2164], ["Ga", 0.1667, 0.3333, 0.2164], ["Ga", 0.3333, 0.6667, 0.2164], ["Ga", 0.3333, 0.1667, 0.2164], ["Ga", 0.5, 0.5, 0.2164], ["Ga", 0.6667, 0.8333, 0.2164], ["Ga", 0.5, 0.0, 0.2164], ["Ga", 0.6667, 0.3333, 0.2164], ["Ga", 0.8333, 0.6667, 0.2164], ["Ga", 0.8333, 0.1667, 0.2164], ["N", 0.1667, 0.6667, 0.2298], ["N", 0.3333, 1.0, 0.2298], ["N", 0.1667, 0.1667, 0.2298], ["N", 0.3333, 0.5, 0.2298], ["N", 0.5, 0.8333, 0.2298], ["N", 0.5, 0.3333, 0.2298], ["N", 0.6667, 0.6667, 0.2298], ["N", 0.8333, 1.0, 0.2298], ["N", 0.6667, 0.1667, 0.2298], ["N", 0.8333, 0.5, 0.2298], ["N", 0.0, 0.8333, 0.2298], ["N", 1.0, 0.3333, 0.2298], ["H", 0.3333, 1.0, 0.251], ["H", 0.1667, 0.1667, 0.251], ["H", 0.3333, 0.5, 0.251], ["H", 0.5, 0.8333, 0.251], ["H", 0.6667, 0.6667, 0.251], ["H", 0.6667, 0.1667, 0.251], ["H", 0.8333, 0.5, 0.251], ["H", 0.0, 0.8333, 0.251], ["H", 1.0, 0.3333, 0.251], ["O", 0.7276, 0.8155, 0.9604], ["O", 0.7494, 0.3091, 0.8293], ["Nb", 0.3604, 0.8867, 0.9409], ["O", 0.7302, 0.6163, 0.7264], ["O", 0.6725, 0.4528, 0.6707], ["O", 0.0408, 0.022, 0.9649], ["O", 0.3135, 0.0203, 0.9187], ["O", 0.2976, 0.5268, 0.7965], ["Y", 0.7163, 0.8771, 0.8666], ["O", 0.9934, 0.697, 0.6661], ["O", 0.6494, 0.3212, 0.6221], ["O", 0.4287, 0.3412, 0.9135], ["O", 0.5498, 0.741, 0.8307], ["Y", 0.6803, 0.17, 0.6475], ["O", 0.2578, 0.0425, 0.8594], ["O", 0.8097, 0.7574, 0.6767], ["O", 0.3504, 0.1618, 0.6227], ["O", 0.979, 0.8751, 0.9184], ["O", 0.684, 0.3615, 0.961], ["O", 0.1642, 0.3246, 0.9632], ["O", 0.3221, 0.7768, 0.8148], ["O", 0.4779, 0.1536, 0.6657], ["O", 0.5612, 0.0202, 0.9182], ["Y", 0.0025, 0.3677, 0.7041], ["Nb", 0.2711, 0.873, 0.8411], ["O", 0.6212, 0.8277, 0.7217], ["O", 0.0156, 0.5436, 0.91], ["O", 0.117, 0.2858, 0.6755], ["O", 0.0278, 0.329, 0.8246], ["O", 0.1526, 0.9752, 0.6646], ["Nb", 0.3245, 0.2283, 0.8799], ["O", 0.6823, 0.7501, 0.903], ["O", 0.9049, 0.0088, 0.6683], ["Nb", 0.7515, 0.1229, 0.9237], ["O", 0.9991, 0.5064, 0.7856], ["O", 0.8978, 0.4973, 0.7062], ["O", 0.189, 0.8715, 0.9595], ["O", 0.4716, 0.4572, 0.6228], ["O", 0.0032, 0.0214, 0.6232], ["Nb", 0.1318, 0.6625, 0.648], ["O", 0.3124, 0.6633, 0.6245], ["O", 0.3283, 0.1935, 0.9595], ["O", 0.1797, 0.8448, 0.6213], ["O", 0.8497, 0.6475, 0.9618], ["Y", 0.2497, 0.4091, 0.8364], ["O", 0.8516, 0.1919, 0.7797], ["Nb", 0.0769, 0.0091, 0.8372], ["O", 0.3394, 0.7753, 0.9087], ["Nb", 0.7871, 0.9752, 0.703], ["O", 0.2656, 0.4934, 0.9166], ["O", 0.9144, 0.8931, 0.8541], ["O", 0.5395, 0.6632, 0.769], ["O", 0.8655, 0.7395, 0.6212], ["O", 0.402, 0.3904, 0.8608], ["O", 0.8324, 0.1499, 0.6196], ["Nb", 0.6971, 0.7508, 0.7467], ["O", 0.7792, 0.5753, 0.9148], ["O", 0.1492, 0.5445, 0.6721], ["O", 0.8139, 0.1333, 0.9601], ["O", 0.4878, 0.0429, 0.9642], ["Nb", 0.8231, 0.0181, 0.7958], ["O", 0.9853, 0.5002, 0.9636], ["O", 0.4796, 0.0006, 0.8446], ["O", 0.8876, 0.2666, 0.6646], ["O", 0.1388, 0.32, 0.6219], ["O", 0.017, 0.0646, 0.8048], ["Nb", 0.1466, 0.0189, 0.9361], ["O", 0.6158, 0.8153, 0.6216], ["Nb", 0.4734, 0.7541, 0.7983], ["O", 0.5105, 0.2294, 0.879], ["O", 0.6143, 0.9263, 0.7858], ["Nb", 0.5577, 0.1948, 0.8432], ["Nb", 0.8978, 0.338, 0.8056], ["O", 0.1808, 0.7461, 0.8673], ["Nb", 0.3151, 0.3838, 0.9395], ["O", 0.8158, 0.0596, 0.8955], ["Nb", 0.1927, 0.599, 0.8967], ["Nb", 0.316, 0.9994, 0.6489], ["Nb", 0.9525, 0.859, 0.6509], ["Nb", 0.8546, 0.4887, 0.9378], ["O", 0.8053, 0.8519, 0.778], ["O", 0.134, 0.8867, 0.8192], ["O", 0.6361, 0.9701, 0.6711], ["Y", 0.2974, 0.4693, 0.6544], ["O", 0.1548, 0.1934, 0.8543], ["O", 0.489, 0.9912, 0.6235], ["O", 0.7788, 0.0289, 0.8309], ["O", 0.767, 0.2996, 0.9167], ["O", 0.0191, 0.5402, 0.6209], ["Nb", 0.5002, 0.8186, 0.6494], ["Nb", 0.5, 0.3359, 0.6479], ["O", 0.3214, 0.8386, 0.6634], ["O", 0.3893, 0.3506, 0.6727], ["Nb", 0.9889, 0.1869, 0.6471], ["O", 0.1779, 0.1709, 0.9117], ["O", 0.4665, 0.6696, 0.6697], ["Y", 0.5195, 0.2174, 0.9309], ["O", 0.2019, 0.5252, 0.8635], ["O", 0.3486, 0.7464, 0.964], ["O", 0.1444, 0.4484, 0.7395], ["O", 0.8764, 0.9143, 0.7258], ["Nb", 0.7938, 0.7477, 0.931], ["O", 0.4621, 0.2254, 0.8186], ["Nb", 0.1883, 0.5577, 0.7704], ["O", 0.8422, 0.1475, 0.7161], ["O", 0.4644, 0.5027, 0.9616], ["O", 0.3185, 0.7282, 0.761], ["Nb", 0.8089, 0.5869, 0.6932]]}, "structure_after_r2scan": {"lattice_angstrom": [[9.567, 5.524, 0.0], [-9.567, 5.524, 0.0], [0.0, 0.0, 47.998]], "sites_fractional": [["Ga", 0.9993, 0.5019, 0.5835], ["Ga", 0.1671, 0.8343, 0.5831], ["Ga", 0.9997, 0.0008, 0.5849], ["Ga", 0.1627, 0.3318, 0.5838], ["Ga", 0.3297, 0.6669, 0.5856], ["Ga", 0.3336, 0.1667, 0.5842], ["Ga", 0.4973, 0.4964, 0.5848], ["Ga", 0.6615, 0.8314, 0.5848], ["Ga", 0.4976, 0.9981, 0.5848], ["Ga", 0.6651, 0.3328, 0.5844], ["Ga", 0.836, 0.6735, 0.5851], ["Ga", 0.8321, 0.1631, 0.5822], ["N", 0.1665, 0.6674, 0.5705], ["N", 0.3339, 0.0012, 0.5708], ["N", 0.1668, 0.1671, 0.5713], ["N", 0.3316, 0.5004, 0.5722], ["N", 0.4955, 0.8316, 0.571], ["N", 0.499, 0.3327, 0.5707], ["N", 0.6642, 0.6646, 0.5723], ["N", 0.8308, 0.9943, 0.5708], ["N", 0.6647, 0.1653, 0.5711], ["N", 0.8317, 0.5032, 0.5721], ["N", 0.002, 0.8368, 0.5707], ["N", 0.9978, 0.3344, 0.5706], ["Ga", 0.1674, 0.6671, 0.5302], ["Ga", 0.3339, 0.0004, 0.5304], ["Ga", 0.1668, 0.1664, 0.5306], ["Ga", 0.3334, 0.5006, 0.531], ["Ga", 0.4991, 0.8331, 0.5306], ["Ga", 0.4998, 0.3332, 0.5304], ["Ga", 0.6664, 0.6664, 0.531], ["Ga", 0.833, 0.9985, 0.5303], ["Ga", 0.6658, 0.1662, 0.5305], ["Ga", 0.833, 0.5007, 0.5309], ["Ga", 0.0003, 0.834, 0.5303], ["Ga", 1.0, 0.3338, 0.5301], ["N", 0.0, 0.5, 0.5171], ["N", 0.1667, 0.8333, 0.5171], ["N", 0.0, 0.0, 0.5171], ["N", 0.1667, 0.3333, 0.5171], ["N", 0.3333, 0.6667, 0.5171], ["N", 0.3333, 0.1667, 0.5171], ["N", 0.5, 0.5, 0.5171], ["N", 0.6667, 0.8333, 0.5171], ["N", 0.5, 0.0, 0.5171], ["N", 0.6667, 0.3333, 0.5171], ["N", 0.8333, 0.6667, 0.5171], ["N", 0.8333, 0.1667, 0.5171], ["Ga", 0.0, 0.5, 0.4763], ["Ga", 0.1667, 0.8333, 0.4763], ["Ga", 0.0, 0.0, 0.4763], ["Ga", 0.1667, 0.3333, 0.4763], ["Ga", 0.3333, 0.6667, 0.4763], ["Ga", 0.3333, 0.1667, 0.4763], ["Ga", 0.5, 0.5, 0.4763], ["Ga", 0.6667, 0.8333, 0.4763], ["Ga", 0.5, 0.0, 0.4763], ["Ga", 0.6667, 0.3333, 0.4763], ["Ga", 0.8333, 0.6667, 0.4763], ["Ga", 0.8333, 0.1667, 0.4763], ["N", 0.1667, 0.6667, 0.463], ["N", 0.3333, 1.0, 0.463], ["N", 0.1667, 0.1667, 0.463], ["N", 0.3333, 0.5, 0.463], ["N", 0.5, 0.8333, 0.463], ["N", 0.5, 0.3333, 0.463], ["N", 0.6667, 0.6667, 0.463], ["N", 0.8333, 1.0, 0.463], ["N", 0.6667, 0.1667, 0.463], ["N", 0.8333, 0.5, 0.463], ["N", 0.0, 0.8333, 0.463], ["N", 1.0, 0.3333, 0.463], ["Ga", 0.1667, 0.6667, 0.4222], ["Ga", 0.3333, 1.0, 0.4222], ["Ga", 0.1667, 0.1667, 0.4222], ["Ga", 0.3333, 0.5, 0.4222], ["Ga", 0.5, 0.8333, 0.4222], ["Ga", 0.5, 0.3333, 0.4222], ["Ga", 0.6667, 0.6667, 0.4222], ["Ga", 0.8333, 1.0, 0.4222], ["Ga", 0.6667, 0.1667, 0.4222], ["Ga", 0.8333, 0.5, 0.4222], ["Ga", 0.0, 0.8333, 0.4222], ["Ga", 1.0, 0.3333, 0.4222], ["N", 0.0, 0.5, 0.4089], ["N", 0.1667, 0.8333, 0.4089], ["N", 0.0, 0.0, 0.4089], ["N", 0.1667, 0.3333, 0.4089], ["N", 0.3333, 0.6667, 0.4089], ["N", 0.3333, 0.1667, 0.4089], ["N", 0.5, 0.5, 0.4089], ["N", 0.6667, 0.8333, 0.4089], ["N", 0.5, 0.0, 0.4089], ["N", 0.6667, 0.3333, 0.4089], ["N", 0.8333, 0.6667, 0.4089], ["N", 0.8333, 0.1667, 0.4089], ["Ga", 0.0, 0.5, 0.3681], ["Ga", 0.1667, 0.8333, 0.3681], ["Ga", 0.0, 0.0, 0.3681], ["Ga", 0.1667, 0.3333, 0.3681], ["Ga", 0.3333, 0.6667, 0.3681], ["Ga", 0.3333, 0.1667, 0.3681], ["Ga", 0.5, 0.5, 0.3681], ["Ga", 0.6667, 0.8333, 0.3681], ["Ga", 0.5, 0.0, 0.3681], ["Ga", 0.6667, 0.3333, 0.3681], ["Ga", 0.8333, 0.6667, 0.3681], ["Ga", 0.8333, 0.1667, 0.3681], ["N", 0.1667, 0.6667, 0.3548], ["N", 0.3333, 1.0, 0.3548], ["N", 0.1667, 0.1667, 0.3548], ["N", 0.3333, 0.5, 0.3548], ["N", 0.5, 0.8333, 0.3548], ["N", 0.5, 0.3333, 0.3548], ["N", 0.6667, 0.6667, 0.3548], ["N", 0.8333, 1.0, 0.3548], ["N", 0.6667, 0.1667, 0.3548], ["N", 0.8333, 0.5, 0.3548], ["N", 0.0, 0.8333, 0.3548], ["N", 1.0, 0.3333, 0.3548], ["H", 0.3333, 1.0, 0.3335], ["H", 0.1667, 0.1667, 0.3335], ["H", 0.3333, 0.5, 0.3335], ["H", 0.5, 0.8333, 0.3335], ["H", 0.6667, 0.6667, 0.3335], ["H", 0.6667, 0.1667, 0.3335], ["H", 0.8333, 0.5, 0.3335], ["H", 0.0, 0.8333, 0.3335], ["H", 1.0, 0.3333, 0.3335], ["Ga", 0.0007, 0.4999, 0.0013], ["Ga", 0.1672, 0.8345, 0.9995], ["Ga", 0.0043, 0.0018, 0.0028], ["Ga", 0.1656, 0.3312, 0.0014], ["Ga", 0.3374, 0.6736, 0.0006], ["Ga", 0.3321, 0.1672, 0.9988], ["Ga", 0.4979, 0.4992, 0.9998], ["Ga", 0.6781, 0.8308, 0.9972], ["Ga", 0.5016, 0.0037, 0.0014], ["Ga", 0.6702, 0.3361, 1.0], ["Ga", 0.8345, 0.6616, 0.0], ["Ga", 0.8321, 0.1617, 0.9987], ["N", 0.1679, 0.6688, 0.0134], ["N", 0.3318, 0.0009, 0.0138], ["N", 0.1708, 0.1691, 0.015], ["N", 0.3328, 0.5038, 0.0131], ["N", 0.5117, 0.8381, 0.0122], ["N", 0.5007, 0.3332, 0.0125], ["N", 0.6668, 0.6624, 0.0129], ["N", 0.835, 0.9986, 0.0132], ["N", 0.6705, 0.1693, 0.0131], ["N", 0.8343, 0.4982, 0.0146], ["N", 0.9998, 0.8301, 0.0134], ["N", 0.9974, 0.3297, 0.0129], ["Ga", 0.1668, 0.6674, 0.054], ["Ga", 0.3325, 0.0004, 0.054], ["Ga", 0.1681, 0.1673, 0.0547], ["Ga", 0.3334, 0.5007, 0.0539], ["Ga", 0.5028, 0.8343, 0.0534], ["Ga", 0.4999, 0.333, 0.0535], ["Ga", 0.6667, 0.6664, 0.0536], ["Ga", 0.8326, 0.9995, 0.0538], ["Ga", 0.6678, 0.1676, 0.0538], ["Ga", 0.833, 0.4997, 0.0545], ["Ga", 0.0, 0.8322, 0.054], ["Ga", 0.9991, 0.3323, 0.0538], ["N", 0.0, 0.5, 0.0674], ["N", 0.1667, 0.8333, 0.0674], ["N", 0.0, 0.0, 0.0674], ["N", 0.1667, 0.3333, 0.0674], ["N", 0.3333, 0.6667, 0.0674], ["N", 0.3333, 0.1667, 0.0674], ["N", 0.5, 0.5, 0.0674], ["N", 0.6667, 0.8333, 0.0674], ["N", 0.5, 0.0, 0.0674], ["N", 0.6667, 0.3333, 0.0674], ["N", 0.8333, 0.6667, 0.0674], ["N", 0.8333, 0.1667, 0.0674], ["Ga", 0.0, 0.5, 0.1082], ["Ga", 0.1667, 0.8333, 0.1082], ["Ga", 0.0, 0.0, 0.1082], ["Ga", 0.1667, 0.3333, 0.1082], ["Ga", 0.3333, 0.6667, 0.1082], ["Ga", 0.3333, 0.1667, 0.1082], ["Ga", 0.5, 0.5, 0.1082], ["Ga", 0.6667, 0.8333, 0.1082], ["Ga", 0.5, 0.0, 0.1082], ["Ga", 0.6667, 0.3333, 0.1082], ["Ga", 0.8333, 0.6667, 0.1082], ["Ga", 0.8333, 0.1667, 0.1082], ["N", 0.1667, 0.6667, 0.1216], ["N", 0.3333, 1.0, 0.1216], ["N", 0.1667, 0.1667, 0.1216], ["N", 0.3333, 0.5, 0.1216], ["N", 0.5, 0.8333, 0.1216], ["N", 0.5, 0.3333, 0.1216], ["N", 0.6667, 0.6667, 0.1216], ["N", 0.8333, 1.0, 0.1216], ["N", 0.6667, 0.1667, 0.1216], ["N", 0.8333, 0.5, 0.1216], ["N", 0.0, 0.8333, 0.1216], ["N", 1.0, 0.3333, 0.1216], ["Ga", 0.1667, 0.6667, 0.1623], ["Ga", 0.3333, 1.0, 0.1623], ["Ga", 0.1667, 0.1667, 0.1623], ["Ga", 0.3333, 0.5, 0.1623], ["Ga", 0.5, 0.8333, 0.1623], ["Ga", 0.5, 0.3333, 0.1623], ["Ga", 0.6667, 0.6667, 0.1623], ["Ga", 0.8333, 1.0, 0.1623], ["Ga", 0.6667, 0.1667, 0.1623], ["Ga", 0.8333, 0.5, 0.1623], ["Ga", 0.0, 0.8333, 0.1623], ["Ga", 1.0, 0.3333, 0.1623], ["N", 0.0, 0.5, 0.1757], ["N", 0.1667, 0.8333, 0.1757], ["N", 0.0, 0.0, 0.1757], ["N", 0.1667, 0.3333, 0.1757], ["N", 0.3333, 0.6667, 0.1757], ["N", 0.3333, 0.1667, 0.1757], ["N", 0.5, 0.5, 0.1757], ["N", 0.6667, 0.8333, 0.1757], ["N", 0.5, 0.0, 0.1757], ["N", 0.6667, 0.3333, 0.1757], ["N", 0.8333, 0.6667, 0.1757], ["N", 0.8333, 0.1667, 0.1757], ["Ga", 0.0, 0.5, 0.2164], ["Ga", 0.1667, 0.8333, 0.2164], ["Ga", 0.0, 0.0, 0.2164], ["Ga", 0.1667, 0.3333, 0.2164], ["Ga", 0.3333, 0.6667, 0.2164], ["Ga", 0.3333, 0.1667, 0.2164], ["Ga", 0.5, 0.5, 0.2164], ["Ga", 0.6667, 0.8333, 0.2164], ["Ga", 0.5, 0.0, 0.2164], ["Ga", 0.6667, 0.3333, 0.2164], ["Ga", 0.8333, 0.6667, 0.2164], ["Ga", 0.8333, 0.1667, 0.2164], ["N", 0.1667, 0.6667, 0.2298], ["N", 0.3333, 1.0, 0.2298], ["N", 0.1667, 0.1667, 0.2298], ["N", 0.3333, 0.5, 0.2298], ["N", 0.5, 0.8333, 0.2298], ["N", 0.5, 0.3333, 0.2298], ["N", 0.6667, 0.6667, 0.2298], ["N", 0.8333, 1.0, 0.2298], ["N", 0.6667, 0.1667, 0.2298], ["N", 0.8333, 0.5, 0.2298], ["N", 0.0, 0.8333, 0.2298], ["N", 1.0, 0.3333, 0.2298], ["H", 0.3333, 1.0, 0.251], ["H", 0.1667, 0.1667, 0.251], ["H", 0.3333, 0.5, 0.251], ["H", 0.5, 0.8333, 0.251], ["H", 0.6667, 0.6667, 0.251], ["H", 0.6667, 0.1667, 0.251], ["H", 0.8333, 0.5, 0.251], ["H", 0.0, 0.8333, 0.251], ["H", 1.0, 0.3333, 0.251], ["O", 0.7305, 0.8103, 0.9607], ["O", 0.7264, 0.2901, 0.8257], ["Nb", 0.3564, 0.8711, 0.9406], ["O", 0.7387, 0.6121, 0.7266], ["O", 0.6745, 0.4476, 0.6711], ["O", 0.0413, 0.012, 0.9657], ["O", 0.3112, 0.008, 0.919], ["O", 0.2923, 0.497, 0.7964], ["Y", 0.7143, 0.8506, 0.8668], ["O", 0.9984, 0.6946, 0.6666], ["O", 0.6513, 0.3195, 0.6225], ["O", 0.4266, 0.3221, 0.9133], ["O", 0.5533, 0.7228, 0.831], ["Y", 0.6817, 0.1681, 0.6479], ["O", 0.2426, 0.0082, 0.8608], ["O", 0.8163, 0.7558, 0.6777], ["O", 0.3497, 0.1599, 0.623], ["O", 0.9772, 0.863, 0.9197], ["O", 0.6821, 0.3478, 0.9611], ["O", 0.1675, 0.3152, 0.9635], ["O", 0.3188, 0.7454, 0.8154], ["O", 0.4781, 0.1508, 0.6659], ["O", 0.5532, 0.9909, 0.919], ["Y", 0.0042, 0.3618, 0.7041], ["Nb", 0.2637, 0.8435, 0.8399], ["O", 0.6225, 0.8202, 0.722], ["O", 0.0077, 0.5064, 0.909], ["O", 0.1192, 0.2821, 0.6754], ["O", 0.0029, 0.3099, 0.8296], ["O", 0.1549, 0.9733, 0.665], ["Nb", 0.3145, 0.2023, 0.8803], ["O", 0.6772, 0.7272, 0.904], ["O", 0.9075, 0.0052, 0.6688], ["Nb", 0.7439, 0.0982, 0.9241], ["O", 0.0064, 0.4953, 0.7875], ["O", 0.9025, 0.494, 0.7065], ["O", 0.1865, 0.8609, 0.9602], ["O", 0.4726, 0.457, 0.6232], ["O", 0.0055, 0.0197, 0.6235], ["Nb", 0.1347, 0.6596, 0.6479], ["O", 0.3135, 0.6625, 0.6248], ["O", 0.327, 0.1811, 0.96], ["O", 0.1785, 0.8416, 0.6217], ["O", 0.8392, 0.6329, 0.9622], ["Y", 0.2274, 0.3679, 0.8353], ["O", 0.8549, 0.1806, 0.7813], ["Nb", 0.0729, 0.9809, 0.8376], ["O", 0.3207, 0.7526, 0.9093], ["Nb", 0.7862, 0.9702, 0.7032], ["O", 0.2662, 0.4789, 0.9169], ["O", 0.9101, 0.862, 0.854], ["O", 0.5481, 0.6486, 0.7695], ["O", 0.8645, 0.7343, 0.622], ["O", 0.3857, 0.3634, 0.8614], ["O", 0.8337, 0.1488, 0.62], ["Nb", 0.703, 0.7446, 0.7463], ["O", 0.785, 0.5621, 0.9148], ["O", 0.1513, 0.5427, 0.6726], ["O", 0.8065, 0.1186, 0.9607], ["O", 0.4835, 0.0312, 0.9641], ["Nb", 0.8276, 0.0064, 0.7968], ["O", 0.9851, 0.4969, 0.9635], ["O", 0.4689, 0.9791, 0.8435], ["O", 0.887, 0.2589, 0.6655], ["O", 0.1403, 0.3188, 0.6221], ["O", 0.0206, 0.0564, 0.8067], ["Nb", 0.1461, 0.0064, 0.9372], ["O", 0.6182, 0.815, 0.6221], ["Nb", 0.4784, 0.7346, 0.7983], ["O", 0.5024, 0.2051, 0.8781], ["O", 0.6157, 0.9098, 0.7873], ["Nb", 0.5394, 0.1723, 0.8414], ["Nb", 0.8898, 0.3263, 0.8063], ["O", 0.1717, 0.7158, 0.8661], ["Nb", 0.3156, 0.3698, 0.9393], ["O", 0.8093, 0.0335, 0.8965], ["Nb", 0.1864, 0.574, 0.8955], ["Nb", 0.3178, 0.9986, 0.6487], ["Nb", 0.9552, 0.8564, 0.6511], ["Nb", 0.8504, 0.469, 0.9372], ["O", 0.811, 0.8431, 0.7782], ["O", 0.129, 0.8613, 0.8183], ["O", 0.6345, 0.9668, 0.6718], ["Y", 0.2995, 0.467, 0.6544], ["O", 0.1407, 0.1601, 0.8569], ["O", 0.4897, 0.9895, 0.6238], ["O", 0.7777, 0.0077, 0.8319], ["O", 0.7563, 0.2744, 0.9175], ["O", 0.0197, 0.5346, 0.6214], ["Nb", 0.5, 0.8166, 0.6496], ["Nb", 0.5028, 0.3351, 0.6478], ["O", 0.3223, 0.8368, 0.6636], ["O", 0.3936, 0.3503, 0.6731], ["Nb", 0.9905, 0.1833, 0.6469], ["O", 0.1763, 0.1587, 0.9129], ["O", 0.465, 0.6684, 0.6703], ["Y", 0.5177, 0.2019, 0.9308], ["O", 0.2096, 0.5021, 0.8632], ["O", 0.3481, 0.7355, 0.9643], ["O", 0.1407, 0.4333, 0.7402], ["O", 0.8774, 0.9097, 0.726], ["Nb", 0.7931, 0.7348, 0.932], ["O", 0.425, 0.1938, 0.82], ["Nb", 0.1913, 0.5416, 0.7713], ["O", 0.8415, 0.1402, 0.7171], ["O", 0.465, 0.4887, 0.9614], ["O", 0.3276, 0.7118, 0.7626], ["Nb", 0.8145, 0.5829, 0.693]]}, "definitions": "The barrier for holes is the channel's valence edge less the insulator's, and that for electrons is the insulator's conduction edge less the channel's. By our own rule, the glass's valence edge passes over one filled level for every 20 anions, which in oxides usually puts it 0.2 to 0.7 eV under the highest, and with nitrogen can put it further. Its conduction edge passes over up to as many empty levels that are spread over fewer than ten atoms.", "run_times": ["r²SCAN and HSE06 on the channel's crystal (4 atoms): 11 s on 16 vCPUs (Intel Xeon).", "melt, quench and vibrations of the glass with PET-MAD, 6 runs (99 atoms): 2,454 to 2,585 s each on 4 vCPUs (AMD EPYC).", "r²SCAN relaxation of the glass in the DFT code, 6 runs (99 atoms): 217 to 1,347 s each on 16 vCPUs (AMD EPYC, Intel Xeon).", "levels of the glass in the DFT code, once with HSE06 and twice with dielectric-dependent PBE0, 6 runs (99 atoms): 314 to 1,065 s each on 16 vCPUs (AMD EPYC, Intel Xeon).", "melt and quench of the insulator on the channel with PET-MAD, 10 runs (276 atoms): 580 to 2,749 s each on 16 vCPUs (AMD EPYC, Intel Xeon).", "r²SCAN relaxation of the stack in the DFT code, 10 runs (366 atoms): 575 to 932 s each on 16 vCPUs (Intel Xeon)."]}